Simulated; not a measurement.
{"formula": "Mg2MnIr5B2", "space_group": "P4/mbm", "property": "orbital make-up of the electronic states", "method": {"name": "r²SCAN, with Löwdin's projections of the states", "program": "our DFT code", "known_error": "In our tests on 61 crystals, our DFT code and VASP agreed within 0.05 eV on a centre and 1 point on a share nine times in ten, but another choice of orbitals often changes a share by 10 to 60% of itself, and typically moves a centre by 0.1 eV, or by 0.3 for an early metal's d and 0.7 for a metal's p."}, "notes": ["Our DFT code projects the states on free atoms' orbitals, made orthogonal by Löwdin's method, and our own script averages over energy, so counts and shares are approximate.", "A shell's centre is the mean energy of the middle 80% of its filled states, over all its element's atoms, and its marks are the means around their 10% and 90% points. Its count includes its share of the bonds, so a formally empty shell has one too.", "Energies are from the Fermi level, and states are counted down to −12 eV, or −17 for B 2p. A shell may have gaps between its marks, so its centre is a mean and needn't be a level. Weight in a distant band can pull a mark far out, and the centre too.", "Densities of states are of both spins, and are converged to about 5%, except beside narrow peaks and in dips. Those at the Fermi level are averaged over about 0.1 eV, so beside a steep edge they take in its tail.", "The rest of the states lies in shells that aren't named, such as most elements' outer s, or in no orbital, as between the atoms. Most metals' empty p shells aren't projected on, so their neighbours' counts and shares take in part of that weight.", "These states are calculated without spin–orbit coupling, which would split Ir 5d.", "The remaining notes are on the crystal's structure and ground state.", "r²SCAN can give a metal moments that are too large, or that the real one lacks, and can choose the wrong order."], "structure": {"cell": {"a": 9.415, "c": 2.915}, "sites": [["Mg", "4g", 0.177, 0.677, 0], ["Mn", "2a", 0, 0, 0], ["Ir", "2c", 0, 0.5, 0.5], ["Ir", "8j", 0.0708, 0.2155, 0.5], ["B", "4g", 0.375, 0.875, 0]], "relaxed_in": "r²SCAN", "starting_structure": "a calculated one from the Materials Project"}, "values": {"filled_shells": {"Mn 3d": {"electrons_per_atom": 5.5, "centre_eV": -2.9, "lower_mark_eV": -5.0, "upper_mark_eV": -1.0}, "Ir 5d": {"electrons_per_atom": 8.1, "centre_eV": -3.27, "lower_mark_eV": -6.3, "upper_mark_eV": -1.0}, "B 2p": {"electrons_per_atom": 2.6, "centre_eV": -5.37, "lower_mark_eV": -7.8, "upper_mark_eV": -1.6}}, "states_at_the_fermi_level_per_eV_per_atom": 0.28, "mean_states_per_eV_per_atom_in_ranges_from_the_fermi_level": {"−1.5 to 0 eV": 0.68, "−0.3 to 0 eV": 0.23, "0 to 0.3 eV": 0.3, "0 to 1.5 eV": 0.29}, "shares_at_the_fermi_level_percent": {"Ir 5d": 53, "Mn 3d": 14, "B 2p": 12, "the rest": 20}, "states_at_the_fermi_level_per_eV_per_atom_of_its_element": {"Mn 3d": 0.41, "Ir 5d": 0.3, "B 2p": 0.18}}, "ground_state": {"method": "r²SCAN", "program": "our DFT code", "energy_above_hull_meV_per_atom": 0, "magnetic_order": "antiferromagnetic"}, "notes_on_the_results": {"notes": ["Within 1.5 eV of the Fermi level the density of states, per eV and atom and averaged over about 0.1 eV, is highest (1.07) at −1.35 eV. Within 1.5 eV of the Fermi level it is lowest (0.20) at +1.00 eV."]}, "run_times": {"this_property": ["Our DFT code, r²SCAN single point with density of states (80 atoms, 48 k-points, 294-point k-mesh for the density of states, spin-polarised): 11 min on 16 vCPUs (AMD EPYC)."]}}